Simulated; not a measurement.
{"formula": "YAg(IO3)4", "space_group": "Cc", "property": "relaxed structure and formation energy", "method": {"name": "r²SCAN+rVV10", "program": "our DFT code", "known_error": "On layered crystals in our tests, it missed measured formation enthalpies by 0.08 eV per atom and volumes by 1.9% on average. Its competing phases and elements may have used any of our builds. Put on one zero, their energies agreed within 0.13 meV per atom in nine of ten, but about one magnetic run in fifty ended in another state."}, "notes": ["A learned potential took the relaxation's first steps, and DFT finished it. No distortion of lower symmetry was looked for, except any that an order of spins or orbitals brings, so the crystal may be unstable against one.", "The values with spin–orbit coupling rest on a further run, with no atom moved. All the others leave it out. In our tests on six compounds, our DFT code and VASP differed by 0.01 eV per atom on average in the coupling's effect on the formation energy.", "The hull is built from a list of measured and predicted phases of these elements, in the same method. Most of those were relaxed by a learned potential and then loosely by DFT, which in a few left the potential's cell as it was.", "In our tests the cohesive energies of 22 transition metals missed by 0.4 eV per atom on average, and a compound carries its elements' errors in proportion.", "A label such as Ag1 counts that element's sites, in the structure's order.", "Our list of phases has no other structure of this formula, so none was compared.", "r²SCAN+rVV10 puts Cu's and Ag's filled d levels too high, so such a compound's gap is typically 0.8 to 1.5 eV too narrow, and can close.", "With spin–orbit coupling a gap in r²SCAN+rVV10 is usually too narrow, so it needn't be nearer the real one than the gap without."], "caution": "Some of these results are doubtful; see the notes after them.", "structure": {"cell": {"a": 31.131, "b": 5.505, "c": 12.527, "beta": 91.02}, "sites": [["Ag", "4a", 0.0007, 0.205, -0.0016], ["Ag", "4a", 0.0731, 0.2618, 0.4149], ["Y", "4a", 0.1159, 0.288, 0.1199], ["Y", "4a", 0.4113, 0.1931, 0.1154], ["I", "4a", 0.0308, 0.2483, 0.6629], ["I", "4a", 0.1367, 0.1983, 0.827], ["I", "4a", 0.1937, 0.2462, 0.5286], ["I", "4a", 0.2319, 0.3101, 0.2561], ["I", "4a", 0.2946, 0.1822, 0.9844], ["I", "4a", 0.3328, 0.2578, 0.7135], ["I", "4a", 0.3917, 0.2944, 0.4072], ["I", "4a", 0.471, 0.2055, 0.8191], ["O", "4a", 0.0095, 0.0482, 0.3087], ["O", "4a", 0.0113, 0.4908, 0.8661], ["O", "4a", 0.0531, 0.4827, 0.574], ["O", "4a", 0.0603, -0.0015, 0.6037], ["O", "4a", 0.1008, 0.3999, 0.7486], ["O", "4a", 0.1041, 0.1703, 0.9448], ["O", "4a", 0.1157, 0.0921, 0.2798], ["O", "4a", 0.1467, 0.4371, 0.4975], ["O", "4a", 0.1674, 0.0389, 0.6203], ["O", "4a", 0.183, 0.4389, 0.1945], ["O", "4a", 0.1908, 0.0562, 0.4094], ["O", "4a", 0.2335, 0.5002, 0.374], ["O", "4a", 0.2589, 0.0105, 0.0692], ["O", "4a", 0.2696, 0.4742, 0.1738], ["O", "4a", 0.2918, 0.0033, 0.3652], ["O", "4a", 0.3367, 0.4339, 0.8366], ["O", "4a", 0.3448, 0.0563, 0.0403], ["O", "4a", 0.3602, 0.4657, 0.6251], ["O", "4a", 0.3783, 0.0539, 0.7433], ["O", "4a", 0.4134, 0.4348, 0.9682], ["O", "4a", 0.4236, 0.3359, 0.2875], ["O", "4a", 0.4279, 0.0817, 0.4773], ["O", "4a", 0.4669, 0.1009, 0.6804], ["O", "4a", 0.482, 0.3287, 0.0845]], "relaxed_in": "r²SCAN+rVV10", "before_relaxation": {"source": "a calculated one from the Materials Project", "space_group": "Cc", "cell": {"a": 31.807, "b": 5.645, "c": 12.685, "beta": 90.97}, "sites": [["Ag", "4a", 0, 0.2097, 0], ["Ag", "4a", 0.073, 0.2666, 0.413], ["Y", "4a", 0.1165, 0.2876, 0.1207], ["Y", "4a", 0.4109, 0.1917, 0.1153], ["I", "4a", 0.0314, 0.2441, 0.6614], ["I", "4a", 0.1362, 0.1979, 0.8262], ["I", "4a", 0.1925, 0.2409, 0.5289], ["I", "4a", 0.2317, 0.3148, 0.2577], ["I", "4a", 0.2949, 0.1761, 0.9831], ["I", "4a", 0.3338, 0.2641, 0.7133], ["I", "4a", 0.3921, 0.2977, 0.409], ["I", "4a", 0.4713, 0.2015, 0.8187], ["O", "4a", 0.0086, 0.0527, 0.3072], ["O", "4a", 0.0115, 0.4885, 0.8641], ["O", "4a", 0.0537, 0.4825, 0.5761], ["O", "4a", 0.0602, 0, 0.5981], ["O", "4a", 0.1013, 0.4043, 0.7501], ["O", "4a", 0.105, 0.1769, 0.9455], ["O", "4a", 0.1135, 0.0841, 0.2786], ["O", "4a", 0.1466, 0.436, 0.5019], ["O", "4a", 0.1668, 0.0345, 0.6204], ["O", "4a", 0.1827, 0.4363, 0.1962], ["O", "4a", 0.1888, 0.0598, 0.408], ["O", "4a", 0.2328, 0.4984, 0.3767], ["O", "4a", 0.2598, 0.0051, 0.0678], ["O", "4a", 0.2684, 0.4788, 0.175], ["O", "4a", 0.2921, 0.0021, 0.3627], ["O", "4a", 0.3384, 0.4326, 0.8379], ["O", "4a", 0.345, 0.0571, 0.0387], ["O", "4a", 0.3608, 0.4703, 0.6249], ["O", "4a", 0.3779, 0.0557, 0.7395], ["O", "4a", 0.4153, 0.4393, 0.9698], ["O", "4a", 0.4226, 0.3308, 0.2876], ["O", "4a", 0.4272, 0.08, 0.4772], ["O", "4a", 0.4657, 0.0979, 0.6809], ["O", "4a", 0.4823, 0.3247, 0.0853]]}}, "values": {"formation_energy_eV_per_atom": -0.917, "energy_above_hull_meV_per_atom": 0, "cohesive_energy_eV_per_atom": 3.56, "band_gap_eV": 2.53, "gap_is_direct": true, "least_direct_gap_eV": 2.53, "density_g_per_cm3": 5.55, "volume_Å3_per_atom": 14.91, "magnetic_order": "none", "formation_energy_with_spin_orbit_eV_per_atom": -0.902, "band_gap_with_spin_orbit_eV": 2.42, "least_direct_gap_with_spin_orbit_eV": 2.42, "dimensions_of_bonding": 2, "is_polar": true, "nearest_neighbours_Å": {"I–O": 1.8, "Y–O": 2.28, "Ag–O": 2.31}, "neighbours": {"Ag1": "7 O at 2.31 to 2.77 Å [1 more O at 3.11 Å]", "Ag2": "8 O at 2.36 to 2.94 Å [1 more O at 3.29 Å]", "Y1 and Y2": "8 O at 2.28 to 2.49 Å", "I1, I3, I4, I5, I6 and I8": "3 O at 1.81 to 1.85 Å [IO₃ trigonal pyramid]", "I2 and I7": "4 O (3 at 1.80 to 1.85 and 1 at 2.41 to 2.43 Å) [IO₃ trigonal pyramid]", "O1": "1 I at 1.81 Å and 2 Ag at 2.64 and 2.77 Å", "O2": "1 I at 1.81 Å and 2 Ag at 2.31 and 2.43 Å", "O3 and O4": "1 I at 1.82 to 1.85 Å, 1 Y at 2.35 to 2.39 Å and 2 Ag at 2.43 to 2.81 Å", "O5, O8 and O23": "1 I at 1.83 to 1.85 Å, 1 Y at 2.37 to 2.49 Å and 1 Ag at 2.68 to 2.94 Å", "O6, O7, O22 and O24": "1 I at 1.81 to 1.84 Å, 1 Y at 2.28 to 2.36 Å and 1 Ag at 2.36 to 2.59 Å", "O9, O10, O17, O18, O19, O20 and O21": "1 I at 1.80 to 1.84 Å and 1 Y at 2.28 to 2.47 Å", "O11 and O16": "2 I (1 at 1.82 and 1 at 2.41 to 2.43 Å) (132 to 135° apart)", "O12, O13, O14 and O15": "1 I at 1.81 to 1.82 Å"}, "shortest_distances_of_other_pairs_Å": {"Ag–Ag": 3.59, "Ag–Y": 3.79}, "lowest_mixture_of_other_formulas": [{"formula": "Y(IO3)3", "space_group": "P2_1/c", "share_of_atoms": 0.722, "formation_energy_eV_per_atom": -1.125, "structure_is_from": "the Materials Project"}, {"formula": "AgIO3", "space_group": "Pbca", "share_of_atoms": 0.278, "formation_energy_eV_per_atom": -0.369, "structure_is_from": "the Materials Project"}], "energy_above_that_mixture_meV_per_atom": -1}, "notes_on_the_results": {"notes": ["Through its 7 O, Ag1 shares edges with 2 Ag, 2 Y and 1 I, and corners with 1 Y and 5 I. Through its 8 O, Ag2 shares edges with 2 Ag, 3 Y and 3 I, and corners with 2 I. Through its 8 O, Y1 shares edges with 4 Ag, and corners with 8 I. Through its 8 O, Y2 shares an edge with 1 Ag, and corners with 1 Ag and 8 I. Through its 3 to 4 O, each I shares edges with 0 to 2 Ag, and corners with 0 to 3 Ag, 1 to 3 Y and 0 to 1 I (I–O–I 132 to 135°).", "The strongest bonds, judged by their lengths, form layers, and the shortest contact between those is I–O at 2.50 Å.", "The formation energy is relative to fcc Ag, hcp Y (ferromagnetic in r²SCAN+rVV10, unlike the real metal; the moments lower that metal by about 40 meV per Y atom), solid I₂ and O₂ molecules.", "The relaxed crystal is itself among the listed phases, one from the Materials Project, and the Materials Project or the COD lists a sample in its space group.", "No moments survive from a start with parallel spins.", "The band gap is direct, at Γ. The valence bands are as high at a point near k = (0.5, 0.1, −0.06), to within 0.01 eV. Here k is in the reciprocal axes of the conventional cell.", "Its band edges weren't searched for again with spin–orbit coupling, so its gap with that may be too wide."]}, "run_times": {"relaxation_and_ground_state": ["The learned potential PET-MAD, first guess at the structure, which DFT may not use (72 atoms): 23 s on 4 vCPUs (AMD EPYC).", "Our DFT code, r²SCAN+rVV10 single point, 2 runs (72 atoms, 10 k-points): 38 s and 63 s (spin-polarised) on 16 vCPUs (Intel Xeon).", "Our DFT code, r²SCAN+rVV10 relaxation, 2 runs (72 atoms): 70 s (10 k-points, 9 steps) and 1.7 min (40 k-points, 2 steps) on 16 vCPUs.", "Our DFT code, r²SCAN+rVV10 single point with band energies, 2 runs (72 atoms, 10 k-points): 86 s (bands at 20 k-points) and 2.2 min (bands at 34 k-points) on 16 vCPUs (Intel Xeon).", "Our DFT code, r²SCAN+rVV10+SOC single point with band energies (72 atoms, 10 k-points, bands at 10 k-points): 4.7 min on 16 vCPUs (Intel Xeon).", "Together these used 3.5 vCPU-hours."]}}